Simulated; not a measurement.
{"formula": "Sc4Pt2ZnGa", "space_group": "R-3m", "property": "orbital make-up of the electronic states", "method": {"name": "r²SCAN, with Löwdin's projections of the states", "program": "our DFT code", "known_error": "In our tests on 61 crystals, our DFT code and VASP agreed within 0.05 eV on a centre and 1 point on a share nine times in ten, but another choice of orbitals often changes a share by 10 to 60% of itself, and typically moves a centre by 0.1 eV, or by 0.3 for an early metal's d and 0.7 for a metal's p."}, "notes": ["Our DFT code projects the states on free atoms' orbitals, made orthogonal by Löwdin's method, and our own script averages over energy, so counts and shares are approximate.", "A shell's centre is the mean energy of the middle 80% of its filled states, over all its element's atoms, and its marks are the means around their 10% and 90% points. Its count includes its share of the bonds, so a formally empty shell has one too.", "In our tests against measurement (in arXiv:1505.05245 and arXiv:2007.11150), r²SCAN put the d states of Zn and Cd 1.6 to 3.2 eV too high.", "Energies are from the Fermi level, and states are counted down to −12 eV, or −17 for Sc 3d, Zn 3d, Ga 4s and Ga 4p. A shell may have gaps between its marks, so its centre is a mean and needn't be a level. Weight in a distant band can pull a mark far out, and the centre too.", "Densities of states are of both spins, and are converged to about 5%, except beside narrow peaks and in dips. Those at the Fermi level are averaged over about 0.1 eV, so beside a steep edge they take in its tail.", "The rest of the states lies in shells that aren't named, such as most elements' outer s, or in no orbital, as between the atoms. Most metals' empty p shells aren't projected on, so their neighbours' counts and shares take in part of that weight.", "The d shell of Sc is wide enough to take in part of the neighbours' states, so its weight in the filled states and at the Fermi level can be too high.", "These states are calculated without spin–orbit coupling, which would split Pt 5d."], "values": {"filled_shells": {"Sc 3d": {"electrons_per_atom": 1.9, "centre_eV": -2.43, "lower_mark_eV": -5.2, "upper_mark_eV": -0.4}, "Pt 5d": {"electrons_per_atom": 9.0, "centre_eV": -3.84, "lower_mark_eV": -4.5, "upper_mark_eV": -2.7}, "Zn 3d": {"electrons_per_atom": 9.9, "centre_eV": -7.57, "lower_mark_eV": -7.6, "upper_mark_eV": -7.5}, "Ga 4s": {"electrons_per_atom": 1.3, "centre_eV": -6.71, "lower_mark_eV": -8.2, "upper_mark_eV": -2.4}, "Ga 4p": {"electrons_per_atom": 2.7, "centre_eV": -2.61, "lower_mark_eV": -5.2, "upper_mark_eV": -0.7}}, "states_at_the_fermi_level_per_eV_per_atom": 0.44, "mean_states_per_eV_per_atom_in_ranges_from_the_fermi_level": {"−1.5 to 0 eV": 0.52, "−0.3 to 0 eV": 0.5, "0 to 0.3 eV": 0.54, "0 to 1.5 eV": 1.05}, "shares_at_the_fermi_level_percent": {"Sc 3d": 52, "Pt 5d": 13, "Ga 4p": 10, "Ga 4s": 1, "the rest": 24}, "states_at_the_fermi_level_per_eV_per_atom_of_its_element": {"Sc 3d": 0.46, "Pt 5d": 0.24, "Zn 3d": 0.007, "Ga 4s": 0.032, "Ga 4p": 0.35}}, "structure": {"cell": {"a": 4.674, "c": 22.929}, "sites": [["Sc", "6c", 0, 0, 0.1246], ["Sc", "6c", 0, 0, 0.3746], ["Pt", "6c", 0, 0, 0.2509], ["Zn", "3a", 0, 0, 0], ["Ga", "3b", 0, 0, 0.5]], "relaxed_in": "r²SCAN", "starting_structure": "a calculated one from the Alexandria database"}, "ground_state": {"method": "r²SCAN", "program": "our DFT code", "energy_above_hull_meV_per_atom": 29, "magnetic_order": "none"}, "repeats": [{"of": "the analysis of the shells", "report": ["Our own script projected VASP's r²SCAN states of our DFT code's structure on free atoms' orbitals, made orthogonal by Löwdin's method, so counts and shares are approximate.", "Filled states per atom, of the shells that this analysis covers, with their centre, and in brackets their mean energies around the 10% and the 90% mark: Sc 3d, 1.9 electrons at −2.42 eV (−5.15 to −0.36); Pt 5d, 9.0 electrons at −3.84 eV (−4.47 to −2.68); Zn 3d, 9.9 electrons at −7.58 eV (−7.63 to −7.53); Ga 4s, 1.3 electrons at −6.69 eV (−8.19 to −2.38); Ga 4p, 2.7 electrons at −2.60 eV (−5.22 to −0.70).", "Energies are from the Fermi level, and states are counted down to −12 eV, or −17 for Sc 3d, Zn 3d, Ga 4s and Ga 4p. A shell may have gaps between its marks, and a little weight in a distant band can pull either one far out. The d shell of Sc is wide enough to take in part of its neighbours' states, so its count can be too high."]}, {"of": "the analysis of the Fermi level", "report": ["Our own script projected VASP's r²SCAN states of our DFT code's structure on free atoms' orbitals, made orthogonal by Löwdin's method, so counts and shares are approximate.", "States at the Fermi level, per eV and per atom of each element: Sc 3d 0.454, Pt 5d 0.233, Zn 3d 0.007, Ga 4s 0.032 and Ga 4p 0.339. So the states there are 52% Sc 3d, 13% Pt 5d, 1% Ga 4s, 10% Ga 4p and 24% in other orbitals. The d shell of Sc is wide enough to take in part of its neighbours' states, so its share can be too high.", "All the states, of both spins, per eV and atom: 0.436 at the Fermi level. Below it they average 0.504 over 0.3 eV and 0.521 over 1.5 eV, and above it 0.538 and 1.048.", "Within 1.5 eV of the Fermi level, and averaged over about 0.1 eV, that density is highest (1.69) at +1.10 eV, and stays above half of that from +0.53 to +1.43 eV. It is lowest (0.42) at +0.05 eV."]}], "notes_on_the_results": {"notes": ["Within 1.5 eV of the Fermi level the density of states, per eV and atom and averaged over about 0.1 eV, is highest (1.70) at +1.10 eV. It stays above half of that from +0.53 to +1.43 eV. Within 1.5 eV of the Fermi level it is lowest (0.42) at +0.05 eV."]}, "run_times": {"this_property": ["Our DFT code, r²SCAN single point with density of states (8 atoms, 9×9×9 k-mesh, 17×17×17 k-mesh for the density of states): 27 s on 16 vCPUs (AMD EPYC)."]}}